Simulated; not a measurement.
{"formula": "Sn5Se5S", "space_group": "C2/m", "property": "lattice thermal conductivity", "of": {"temperature_K": 300}, "method": {"name": "harmonic phonons by finite displacements in r²SCAN+rVV10", "program": "Our DFT code for the forces and phonopy 4.13 for the interpolation, with our own scripts for the force constants and sums", "known_error": "In our tests of r²SCAN, 11 of 136 crystals with a measured structure had an imaginary mode, and in 7 crystals whose lowest mode was at 20i to 73i cm⁻¹, VASP's lay within 9 cm⁻¹ of it."}, "notes": ["The electrons are smeared by 0.15 eV, which weakens any anomaly that comes from the Fermi surface.", "In a metal an imaginary mode can depend on the functional: in our test on a compound without moments, one of about 70i cm⁻¹ in r²SCAN was a real 75 in PBEsol.", "The k-points can move a metal's low modes far: in our tests a denser mesh raised one by half in one metal, and made a large imaginary one real in another.", "Wavevectors q are in the reciprocal axes of the conventional cell.", "The values leave out spin–orbit coupling."], "caution": "Some of these results are doubtful; see the notes after them.", "values": {"conductivity_W_per_m_K": null}, "structure": {"cell": {"a": 12.941, "b": 5.778, "c": 8.213, "beta": 108.64}, "sites": [["Sn", "2a", 0, 0, 0], ["Sn", "4i", 0.3334, 0, 0.1717], ["Sn", "4i", 0.3415, 0, 0.6661], ["Se", "2d", 0, 0.5, 0.5], ["Se", "4i", 0.1712, 0, 0.3336], ["Se", "4i", 0.1692, 0, 0.8355], ["S", "2b", 0, 0.5, 0]], "relaxed_in": "r²SCAN+rVV10", "starting_structure": "a calculated one from the Alexandria database"}, "ground_state": {"method": "r²SCAN+rVV10", "program": "our DFT code", "energy_above_hull_meV_per_atom": 74, "magnetic_order": "none"}, "notes_on_the_results": {"notes": ["No conductivity was calculated, since the Boltzmann equation needs every phonon to be real.", "The imaginary modes weren't calculated again with more k-points, although too few can make one where the bands are steep.", "There are imaginary modes at 4 of the 6 wavevectors that were calculated. The lowest calculated mode is 77i cm⁻¹ at the zone-boundary point q = (1, 0, 0). It has 66% of its kinetic energy on S and 30% on Sn, and moves the atoms mostly along b. S moves furthest. So the crystal, as calculated, would distort at 0 K, unless zero-point motion prevents it. Heat can make such a structure stable, which harmonic phonons can't show."]}, "run_times": {"this_property": ["Our DFT code, r²SCAN+rVV10 single point, 105 runs: from 8 s (11 atoms, 240 k-points) to 3.0 min (22 atoms, 120 k-points) on 16 vCPUs, summing to 77 min.", "phonopy, phonon spectrum and thermal properties from given force constants (11 atoms): 2 s on 4 vCPUs (AMD EPYC).", "phonopy, phonon density of states from given force constants (11 atoms): 2 s on 4 vCPUs (AMD EPYC).", "Together these used 21 vCPU-hours."]}}